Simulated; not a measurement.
{"formula": "Na2CeF6", "space_group": "P321", "property": "orbital make-up of the electronic states", "method": {"name": "r²SCAN, with Löwdin's projections of the states", "program": "our DFT code", "known_error": "In our tests on 61 crystals, our DFT code and VASP agreed within 0.05 eV on a centre and 1 point on a share nine times in ten, but another choice of orbitals often changes a share by 10 to 60% of itself, and typically moves a centre by 0.1 eV, or by 0.3 for an early metal's d and 0.7 for a metal's p."}, "notes": ["Our DFT code projects the states on free atoms' orbitals, made orthogonal by Löwdin's method, and our own script averages over energy, so counts and shares are approximate.", "A shell's centre is the mean energy of the middle 80% of its filled states, over all its element's atoms, and its marks are the means around their 10% and 90% points. Its count includes its share of the bonds, so a formally empty shell has one too.", "What a shell has below the lowest energy that is counted, as in the 2s bands of N, O and F, is left out, so its count can be short.", "Energies are from the valence-band top, and states are counted down to −12 eV. A shell may have gaps between its marks, so its centre is a mean and needn't be a level. Weight in a distant band can pull a mark far out, and the centre too.", "The shares of the highest filled and the lowest empty state are means over any states that are degenerate with them. Those within 0.3 eV can differ, since a flatter band nearby can outweigh that state.", "The rest of the states lies in shells that aren't named, such as most elements' outer s, or in no orbital, as between the atoms. Most metals' empty p shells aren't projected on, so their neighbours' counts and shares take in part of that weight.", "The d shell of Ce is wide enough to take in part of the neighbours' states, so its weight in the filled states can be too high.", "These states are calculated without spin–orbit coupling, which would split Ce 4f.", "The remaining notes are on the crystal's structure and ground state.", "The gap of a halide in r²SCAN is typically 25 to 35% too narrow, by our tests."], "structure": {"cell": {"a": 5.916, "c": 3.707}, "sites": [["Na", "2d", "1/3", "2/3", 0.4408], ["Ce", "1a", 0, 0, 0], ["F", "3e", 0.6281, 0, 0], ["F", "3f", 0.2521, 0, 0.5]], "relaxed_in": "r²SCAN", "starting_structure": "a calculated one from the Materials Project"}, "values": {"filled_shells": {"Ce 5d": {"electrons_per_atom": 1.2, "centre_eV": -2.36, "lower_mark_eV": -2.9, "upper_mark_eV": -1.1}, "Ce 4f": {"electrons_per_atom": 0.7, "centre_eV": -1.35, "lower_mark_eV": -2.2, "upper_mark_eV": -0.5}, "F 2p": {"electrons_per_atom": 5.5, "centre_eV": -1.21, "lower_mark_eV": -2.6, "upper_mark_eV": -0.2}}, "shares_within_0.3_eV_of_the_valence_band_top_percent": {"F 2p": 98, "the rest": 1}, "shares_within_0.3_eV_of_the_conduction_band_bottom_percent": {"Ce 4f": 94, "F 2p": 5, "the rest": 1}, "shares_of_the_highest_filled_state_percent": {"F 2p": 98, "the rest": 1}, "shares_of_the_lowest_empty_state_percent": {"Ce 4f": 96, "F 2p": 3, "the rest": 1}}, "ground_state": {"method": "r²SCAN", "program": "our DFT code", "energy_above_hull_meV_per_atom": 0, "magnetic_order": "none"}, "run_times": {"this_property": ["Our DFT code, r²SCAN single point with density of states (9 atoms, 175 k-points, 1,815-point k-mesh for the density of states): 23 s on 16 vCPUs (Intel Xeon)."]}}